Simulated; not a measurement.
{"formula": "CaFe(NO)(CN)5·4H2O", "space_group": "P-1", "property": "spin–orbit splittings at the band edges", "method": {"name": "r²SCAN with spin–orbit coupling", "program": "dft", "known_error": "In our tests on 11 semiconductors with no atom heavier than tellurium, r²SCAN's split-off energies were typically 5% under the measured ones (in Carrier and Wei, arXiv:cond-mat/0403409), while its gaps are usually too narrow, and its spin splittings have had only one test against measurement (Sakano et al., arXiv:1205.3005)."}, "notes": ["The bands, and so the gap, were made self-consistent with spin–orbit coupling, with no atom moved.", "The crystal has an inversion, which with time reversal keeps every level twofold, so no band's spins are split.", "Coordinates of k are in the reciprocal axes of the conventional cell.", "The remaining notes are on the crystal's structure and ground state.", "The gap in r²SCAN+rVV10 is typically 20 to 30% too narrow, by our tests."], "values": {"r²SCAN_gap_without_the_coupling_eV": 2.69, "r²SCAN_gap_with_the_coupling_eV": 2.69, "valence_top_at": "zone-boundary point k = (0.5, 0, 0)", "conduction_bottom_at": "Γ", "valence_spin_splitting_meV": 0, "valence_spin_splitting_coefficient_α_eV_Å": 0, "conduction_spin_splitting_meV": 0, "conduction_spin_splitting_coefficient_α_eV_Å": 0}, "structure": {"cell": {"a": 7.566, "b": 8.879, "c": 9.907, "alpha": 77.96, "beta": 68.12, "gamma": 78.92}, "sites": [["Ca", "2i", 0.0652, 0.2549, 0.2322], ["Fe", "2i", 0.3825, 0.2081, 0.6628], ["C", "2i", 0.1738, 0.3721, 0.6884], ["C", "2i", 0.2199, 0.0602, 0.6803], ["C", "2i", 0.2846, 0.1647, 0.8725], ["C", "2i", 0.4204, 0.9556, 0.3184], ["C", "2i", 0.4711, 0.6575, 0.3077], ["O", "2i", 0.0314, 0.7568, 0.5096], ["O", "2i", 0.1389, 0.6368, 0.9045], ["O", "2i", 0.3034, 0.7878, 0.0308], ["O", "2i", 0.3379, 0.3868, 0.1012], ["O", "2i", 0.4796, 0.7329, 0.6424], ["N", "2i", 0.0526, 0.4758, 0.709], ["N", "2i", 0.121, 0.9683, 0.6958], ["N", "2i", 0.2247, 0.1367, -0.0002], ["N", "2i", 0.301, 0.0527, 0.3013], ["N", "2i", 0.3793, 0.5831, 0.2828], ["N", "2i", 0.4644, 0.2433, 0.4813], ["H", "2i", 0.0175, 0.8495, 0.4412], ["H", "2i", 0.104, 0.6762, 0.4512], ["H", "2i", 0.1806, 0.6973, 0.957], ["H", "2i", 0.1888, 0.5306, 0.93], ["H", "2i", 0.2804, 0.9, 0.0269], ["H", "2i", 0.2882, 0.7442, 0.1322], ["H", "2i", 0.3597, 0.4538, 0.1586], ["H", "2i", 0.4592, 0.3214, 0.0612]], "relaxed_in": "r²SCAN+rVV10", "starting_structure": "a measured one from the Crystallography Open Database"}, "ground_state": {"method": "r²SCAN+rVV10", "program": "dft", "energy_above_hull_meV_per_atom": 318, "magnetic_order": "none"}, "notes_on_the_results": {"notes": ["Without the coupling, neither edge is a threefold level that lies clear of the other bands, so no split-off energy is given.", "The remaining notes are on the crystal's structure and ground state.", "Its volume ends 7% smaller than in the measured structure from which it began. The calculation leaves out thermal and zero-point expansion."]}, "run_times": {"this_property": ["r²SCAN single point, 2 runs (52 atoms): 7 s (18 k-points) and 21 s (80 k-points) on 16 vCPUs (AMD EPYC).", "r²SCAN single point with band energies, 2 runs (52 atoms, 18 k-points): 21 s (bands at 53 k-points) and 25 s (bands at 77 k-points) on 16 vCPUs (AMD EPYC).", "r²SCAN+SOC single point with band energies (52 atoms, 18 k-points, with a search for the band edges over many further k-points): 27 s on 16 vCPUs (AMD EPYC).", "Together these used 27 vCPU-minutes."]}}